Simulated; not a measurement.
{"formula": "Ba2MgSn", "space_group": "Fm-3m", "property": "plasma frequency and Fermi velocity", "method": {"name": "r²SCAN", "program": "The DFT code and BoltzTraP2 26.3.1", "known_error": "In our tests on 28 metals, its plasma frequencies missed the measured ones by 13% in the median and were mostly too high, most of all in the magnets Fe and FeSn, at 1.7 and 2.6 times the measured."}, "notes": ["BoltzTraP2 interpolated the bands from 328 irreducible k-points. The sums over the Fermi surface are at 300 K, without spin–orbit coupling. The plasma frequency is Drude's, unscreened. All electrons are taken to have one mean free path λ, which isn't calculated. Correlations that make electrons heavier are left out."], "values": {"plasma_frequency_eV": 1.92, "rms_fermi_velocity_1e5_m_per_s": 5.9, "resistivity_times_mean_free_path_1e-16_ohm_m2": 86.0}, "structure": {"cell": {"a": 8.547}, "sites": [["Ba", "8c", 0.25, 0.25, 0.25], ["Mg", "4a", 0, 0, 0], ["Sn", "4b", 0.5, 0.5, 0.5]], "relaxed_in": "r²SCAN", "starting_structure": "a calculated one from the Alexandria database"}, "ground_state": {"method": "r²SCAN", "program": "dft", "energy_above_hull_meV_per_atom": 126, "magnetic_order": "none"}, "notes_on_the_results": {"notes": ["On their own k-mesh, these sums have 0.16 states per eV and atom at the Fermi level."]}, "run_times": {"this_property": ["r²SCAN single point with band energies, 7 runs (4 atoms, 7×7×7 k-mesh): from 9 s (bands at 29 k-points) to 18 s (bands at 320 k-points) on 4 vCPUs (AMD EPYC), summing to 90 s.", "BoltzTraP2, band interpolation and Boltzmann transport, 4 runs (4 atoms, 3 bands): from 4 s (29 irreducible k-points) to 6 s (328 irreducible k-points) on 4 vCPUs (AMD EPYC), summing to 20 s.", "Together these used 7.3 vCPU-minutes."]}}